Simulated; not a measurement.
{"formula": "Al(IO3)3", "space_group": "P6_3", "property": "surface energy and band edges", "of": {"face": "(1 0 -1 0)", "termination": "O, with O at 0.70 Å, I at 0.85 Å and O at 2.39 Å beneath it as cut"}, "method": {"name": "r²SCAN on a slab, with HSE06 for the band edges that are marked so", "program": "dft", "known_error": "In our tests on ten faces, ionisation energies were on average 0.4 eV off in HSE06 and 0.8 in r²SCAN, and up to 1.1 and 1.7 too low (MgO), and seven faces' affinities 0.3 and 0.4 eV off on average, and up to 0.9 and 1.2; the surface energy is untested."}, "notes": ["The band edges are the crystal's own, and leave out the face's states in the gap.", "The cut isn't flat, but goes round some atoms.", "The cut breaks 4.2 Al–O (1.91 Å) bonds per nm², for the two new faces together.", "The slab is bare and stoichiometric. A learned potential (PET-OMat) chose its cut and starting positions, from which r²SCAN relaxed it, with its middle held. A reconstruction may have been missed.", "The values leave out spin–orbit coupling.", "The remaining notes are on the crystal's structure and ground state.", "The gap in r²SCAN is typically 20 to 30% too narrow, by our tests."], "caution": "Some of these results are doubtful; see the notes after them.", "values": {"surface_energy_J_per_m2": 0.49, "ionisation_energy_eV": 8.66, "electron_affinity_eV": 4.66, "ionisation_energy_hse06_eV": 9.39, "electron_affinity_hse06_eV": 4.45, "gap_at_face_eV": 3.23, "filled_surface_states_above_valence_top_eV": 0.76, "tensile_surface_stress_averaged_over_directions_N_per_m": 0.1, "outer_atoms_move_out_from_slab_middle_A": {"O": 0.34}}, "structure": {"cell": {"a": 9.018, "c": 5.25}, "sites": [["Al", "2b", "1/3", "2/3", 0], ["I", "6c", 0.0226, 0.3355, 0.6416], ["O", "6c", 0.0423, 0.2161, 0.8982], ["O", "6c", 0.132, 0.5498, 0.7941], ["O", "6c", 0.1935, 0.7103, 0.2218]], "relaxed_in": "r²SCAN", "starting_structure": "a calculated one from the Materials Project", "slab": {"atoms": 78, "thickness_A": 23.4, "surface_cell": {"a": 5.25, "b": 9.02, "gamma": 90.0}}}, "ground_state": {"method": "r²SCAN", "program": "dft", "energy_above_hull_meV_per_atom": 0, "magnetic_order": "none"}, "notes_on_the_results": {"notes": ["Relaxing moves O atoms by up to 1.6 Å, so the values are of a face that has rearranged, and may no longer end as it was cut.", "The remaining notes are on the crystal's structure and ground state.", "An estimate puts this formula's other structure higher. It rests on a stored DFT result in the DFT code's r²SCAN+rVV10, shifted by a fit to the scale of the DFT code's r²SCAN. Only the shift depends on a structure that a learned potential relaxed."]}, "run_times": {"this_property": ["The learned potential PET-OMat, first guess at the structure, which DFT may not use (26 atoms): 10 s on 4 vCPUs (Intel Xeon).", "The learned potential PET-OMat, screening and relaxations of candidate slabs, 5 runs: from 2.8 min (at most 128 atoms, 1 face) to 14 min (at most 200 atoms, 5 faces) on 16 vCPUs (AMD EPYC), summing to 33 min.", "r²SCAN relaxation in a fixed cell (52 atoms, 8 k-points, cell with vacuum, 8 steps): 2.8 min on 4 vCPUs (Intel Xeon 6975P-C).", "r²SCAN relaxation in a fixed cell (78 atoms, 8 k-points, cell with vacuum, 7 steps): 6 s on one H100 GPU.", "r²SCAN single point (52 atoms, 12 k-points, cell with vacuum): 4 s on one H100 GPU.", "r²SCAN single point, 4 runs: from 13 s (26 atoms, 48 k-points) to 2.4 min (78 atoms, 8 k-points, cell with vacuum) on 4 vCPUs, summing to 3.4 min.", "r²SCAN relaxation in a fixed cell, 4 runs (8 k-points, cell with vacuum): from 34 s (78 atoms, 7 steps) to 2.9 min (130 atoms, 8 steps) on 16 vCPUs, summing to 6.6 min.", "r²SCAN single point, 13 runs: from 8 s (52 atoms, 6 k-points, cell with vacuum) to 58 min (156 atoms, 36 k-points, cell with vacuum) on 16 vCPUs, summing to 71 min.", "r²SCAN single point (26 atoms, 45 k-points): 19 s on 4 vCPUs (Intel Xeon).", "r²SCAN single point with band energies, 3 runs (bands at 18 k-points, cell with vacuum): from 2.3 min (78 atoms, 12 k-points) to 5.2 min (130 atoms, 8 k-points) on 16 vCPUs, summing to 9.8 min.", "r²SCAN single point with band energies, 2 runs (26 atoms, bands at 1 k-point): 12 s (16 k-points) and 19 s (36 k-points) on 4 vCPUs (Intel Xeon).", "HSE06 single point with band energies (26 atoms, 16 k-points, bands at 2 k-points): 33 s on 16 vCPUs (AMD EPYC).", "HSE06 single point, 3 runs (cell with vacuum): from 54 s (52 atoms, 6 k-points) to 1.7 min (78 atoms, 3 k-points) on 16 vCPUs (AMD EPYC), summing to 3.8 min.", "Together these used 33 vCPU-hours and 10 s of an H100.", "These runs were for 5 cuts of its faces together."]}}